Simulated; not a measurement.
{"series": "recombinative desorption, as a guest atom changes (reaction: CH₃* + H* → CH₄(g); crystal: GaN; face: (0001); cover of the other sites: H; at two neighbouring top atoms (Ga–CH₃ and Ga–H), with one top atom in four uncovered)", "what_changes": "a guest atom", "about": "These values are gathered from the members' own records, and the series may have further members that aren't given here. A pair of members is compared in the methods that have both. The methods disagree on it if two put it in opposite orders, each by more than any stated margin, and it's otherwise too close to tell if one is within that margin. Signs are counted likewise. A percentage is null where the mean size is within the margin. Agreement between methods doesn't show that they're right.", "quantities": [{"quantity": "the barrier from the lowest earlier minimum on the surface to the saddle, in eV", "methods_and_checks": ["Plane-wave PAW DFT on slabs in the DFT code, with no zero-point terms. A learned potential proposed the structures, r²SCAN+rVV10 converged them, and any other method is a single point on those. This sort of step missed our check against measurements. Against 6 measured barriers to the desorption of H₂ from Si, Ge and diamond, and of HCl and HBr from Ge, with zero-point terms added and the lowest of our mechanisms for each, r²SCAN+rVV10 was off by 0.33 eV on average (15% of their mean size), and too high in 4. On the same structures the error was 0.34 eV (15%) in HSE06-D3(BJ), 0.43 eV (19%) in rev-vdW-DF2, 0.49 eV (21%) in RPBE. Of 8 differences over 0.3 eV between those cases, r²SCAN+rVV10 had the right sign in 8, and was off by 0.63 eV (39%) on average. Most of the references rest on desorption peaks with an assumed prefactor, and are uncertain by about 15%. The largest misses, on diamond, are each for one mechanism. RPBE has no dispersion term, so can put a state that dispersion binds, as it does a large adsorbed molecule, far too high. The methods' agreement is therefore also counted without it."], "members": [{"member": "none", "r²SCAN+rVV10": 2.54, "HSE06-D3(BJ)": 2.63, "rev-vdW-DF2": 2.33, "RPBE": 2.37}, {"member": "with one Al atom in the nearest like top site that isn't bonded to the site", "r²SCAN+rVV10": 2.53, "HSE06-D3(BJ)": 2.62, "rev-vdW-DF2": 2.31, "RPBE": 2.35}, {"member": "with one In atom in the nearest like top site that isn't bonded to the site", "r²SCAN+rVV10": 2.55, "HSE06-D3(BJ)": 2.64, "rev-vdW-DF2": 2.33, "RPBE": 2.37}, {"member": "with one Mg atom in the nearest like top site that isn't bonded to the site", "note": "Other bonds changed too, so its value isn't this step's."}, {"member": "with one Sc atom in the nearest like top site that isn't bonded to the site", "note": "Its value was withheld."}, {"member": "with one Si atom in the nearest like top site that isn't bonded to the site", "note": "Its own record lists a doubt.", "r²SCAN+rVV10": 2.71, "HSE06-D3(BJ)": 2.81, "rev-vdW-DF2": 2.49, "RPBE": 2.52}], "agreement": {"margin": 0.03, "all methods but RPBE": {"on_each_member's_sign": {"agree": 4, "disagree": 0}, "on_each_pair's_order": {"agree": 3, "disagree": 0, "too_close_to_tell": 3}}, "all methods": {"on_each_member's_sign": {"agree": 4, "disagree": 0}, "on_each_pair's_order": {"agree": 3, "disagree": 0, "too_close_to_tell": 3}}, "HSE06-D3(BJ) against r²SCAN+rVV10": {"on_each_member's_sign": {"agree": 4, "disagree": 0}, "on_each_pair's_order": {"agree": 3, "disagree": 0, "too_close_to_tell": 3}, "mean_difference": 0.0925, "mean_absolute_difference_as_percent_of_the_mean_size": 3.6, "mean_absolute_difference_in_changes_between_members_as_percent_of_their_mean_size": 5.5}, "rev-vdW-DF2 against r²SCAN+rVV10": {"on_each_member's_sign": {"agree": 4, "disagree": 0}, "on_each_pair's_order": {"agree": 3, "disagree": 0, "too_close_to_tell": 3}, "mean_difference": -0.217, "mean_absolute_difference_as_percent_of_the_mean_size": 8.4, "mean_absolute_difference_in_changes_between_members_as_percent_of_their_mean_size": 5.5}, "RPBE against r²SCAN+rVV10": {"on_each_member's_sign": {"agree": 4, "disagree": 0}, "on_each_pair's_order": {"agree": 3, "disagree": 0, "too_close_to_tell": 3}, "mean_difference": -0.18, "mean_absolute_difference_as_percent_of_the_mean_size": 7.0, "mean_absolute_difference_in_changes_between_members_as_percent_of_their_mean_size": 10.9}}}, {"quantity": "the largest rise on the whole way from the reactants to the products, any desorption included, in eV", "methods_and_checks": ["Plane-wave PAW DFT on slabs in the DFT code, with no zero-point terms. A learned potential proposed the structures, r²SCAN+rVV10 converged them, and any other method is a single point on those. This sort of step missed our check against measurements. Against 6 measured barriers to the desorption of H₂ from Si, Ge and diamond, and of HCl and HBr from Ge, with zero-point terms added and the lowest of our mechanisms for each, r²SCAN+rVV10 was off by 0.33 eV on average (15% of their mean size), and too high in 4. On the same structures the error was 0.34 eV (15%) in HSE06-D3(BJ), 0.43 eV (19%) in rev-vdW-DF2, 0.49 eV (21%) in RPBE. Of 8 differences over 0.3 eV between those cases, r²SCAN+rVV10 had the right sign in 8, and was off by 0.63 eV (39%) on average. Most of the references rest on desorption peaks with an assumed prefactor, and are uncertain by about 15%. The largest misses, on diamond, are each for one mechanism. RPBE has no dispersion term, so can put a state that dispersion binds, as it does a large adsorbed molecule, far too high. The methods' agreement is therefore also counted without it."], "members": [{"member": "none", "r²SCAN+rVV10": 2.54, "HSE06-D3(BJ)": 2.63, "rev-vdW-DF2": 2.33, "RPBE": 2.37}, {"member": "with one Al atom in the nearest like top site that isn't bonded to the site", "r²SCAN+rVV10": 2.53, "HSE06-D3(BJ)": 2.62, "rev-vdW-DF2": 2.31, "RPBE": 2.35}, {"member": "with one In atom in the nearest like top site that isn't bonded to the site", "r²SCAN+rVV10": 2.55, "HSE06-D3(BJ)": 2.64, "rev-vdW-DF2": 2.33, "RPBE": 2.37}, {"member": "with one Mg atom in the nearest like top site that isn't bonded to the site", "note": "Other bonds changed too, so its value isn't this step's."}, {"member": "with one Sc atom in the nearest like top site that isn't bonded to the site", "note": "Its value was withheld."}, {"member": "with one Si atom in the nearest like top site that isn't bonded to the site", "note": "Its own record lists a doubt.", "r²SCAN+rVV10": 2.71, "HSE06-D3(BJ)": 2.81, "rev-vdW-DF2": 2.49, "RPBE": 2.52}], "agreement": {"margin": 0.03, "all methods but RPBE": {"on_each_member's_sign": {"agree": 4, "disagree": 0}, "on_each_pair's_order": {"agree": 3, "disagree": 0, "too_close_to_tell": 3}}, "all methods": {"on_each_member's_sign": {"agree": 4, "disagree": 0}, "on_each_pair's_order": {"agree": 3, "disagree": 0, "too_close_to_tell": 3}}, "HSE06-D3(BJ) against r²SCAN+rVV10": {"on_each_member's_sign": {"agree": 4, "disagree": 0}, "on_each_pair's_order": {"agree": 3, "disagree": 0, "too_close_to_tell": 3}, "mean_difference": 0.0925, "mean_absolute_difference_as_percent_of_the_mean_size": 3.6, "mean_absolute_difference_in_changes_between_members_as_percent_of_their_mean_size": 5.5}, "rev-vdW-DF2 against r²SCAN+rVV10": {"on_each_member's_sign": {"agree": 4, "disagree": 0}, "on_each_pair's_order": {"agree": 3, "disagree": 0, "too_close_to_tell": 3}, "mean_difference": -0.217, "mean_absolute_difference_as_percent_of_the_mean_size": 8.4, "mean_absolute_difference_in_changes_between_members_as_percent_of_their_mean_size": 5.5}, "RPBE against r²SCAN+rVV10": {"on_each_member's_sign": {"agree": 4, "disagree": 0}, "on_each_pair's_order": {"agree": 3, "disagree": 0, "too_close_to_tell": 3}, "mean_difference": -0.18, "mean_absolute_difference_as_percent_of_the_mean_size": 7.0, "mean_absolute_difference_in_changes_between_members_as_percent_of_their_mean_size": 10.9}}}, {"quantity": "the reaction energy, in eV", "methods_and_checks": ["Plane-wave PAW DFT on slabs in the DFT code, with no zero-point terms. A learned potential proposed the structures, r²SCAN+rVV10 converged them, and any other method is a single point on those. This sort of step missed our check against measurements. Against 6 measured barriers to the desorption of H₂ from Si, Ge and diamond, and of HCl and HBr from Ge, with zero-point terms added and the lowest of our mechanisms for each, r²SCAN+rVV10 was off by 0.33 eV on average (15% of their mean size), and too high in 4. On the same structures the error was 0.34 eV (15%) in HSE06-D3(BJ), 0.43 eV (19%) in rev-vdW-DF2, 0.49 eV (21%) in RPBE. Of 8 differences over 0.3 eV between those cases, r²SCAN+rVV10 had the right sign in 8, and was off by 0.63 eV (39%) on average. Most of the references rest on desorption peaks with an assumed prefactor, and are uncertain by about 15%. The largest misses, on diamond, are each for one mechanism. RPBE has no dispersion term, so can put a state that dispersion binds, as it does a large adsorbed molecule, far too high. The methods' agreement is therefore also counted without it."], "members": [{"member": "none", "r²SCAN+rVV10": 2.11, "HSE06-D3(BJ)": 2.28, "rev-vdW-DF2": 1.94, "RPBE": 1.44}, {"member": "with one Al atom in the nearest like top site that isn't bonded to the site", "r²SCAN+rVV10": 2.11, "HSE06-D3(BJ)": 2.28, "rev-vdW-DF2": 1.94, "RPBE": 1.44}, {"member": "with one In atom in the nearest like top site that isn't bonded to the site", "r²SCAN+rVV10": 2.09, "HSE06-D3(BJ)": 2.26, "rev-vdW-DF2": 1.92, "RPBE": 1.41}, {"member": "with one Mg atom in the nearest like top site that isn't bonded to the site", "note": "Other bonds changed too, so its value isn't this step's."}, {"member": "with one Sc atom in the nearest like top site that isn't bonded to the site", "note": "Its own record lists a doubt.", "r²SCAN+rVV10": 1.91, "HSE06-D3(BJ)": 1.97, "rev-vdW-DF2": 1.55, "RPBE": 1.09}, {"member": "with one Si atom in the nearest like top site that isn't bonded to the site", "note": "Its own record lists a doubt.", "r²SCAN+rVV10": 1.96, "HSE06-D3(BJ)": 2.11, "rev-vdW-DF2": 1.77, "RPBE": 1.27}], "agreement": {"margin": 0.03, "all methods but RPBE": {"on_each_member's_sign": {"agree": 5, "disagree": 0}, "on_each_pair's_order": {"agree": 7, "disagree": 0, "too_close_to_tell": 3}}, "all methods": {"on_each_member's_sign": {"agree": 5, "disagree": 0}, "on_each_pair's_order": {"agree": 7, "disagree": 0, "too_close_to_tell": 3}}, "HSE06-D3(BJ) against r²SCAN+rVV10": {"on_each_member's_sign": {"agree": 5, "disagree": 0}, "on_each_pair's_order": {"agree": 7, "disagree": 0, "too_close_to_tell": 3}, "mean_difference": 0.144, "mean_absolute_difference_as_percent_of_the_mean_size": 7.1, "mean_absolute_difference_in_changes_between_members_as_percent_of_their_mean_size": 43.6}, "rev-vdW-DF2 against r²SCAN+rVV10": {"on_each_member's_sign": {"agree": 5, "disagree": 0}, "on_each_pair's_order": {"agree": 7, "disagree": 0, "too_close_to_tell": 3}, "mean_difference": -0.212, "mean_absolute_difference_as_percent_of_the_mean_size": 10.4, "mean_absolute_difference_in_changes_between_members_as_percent_of_their_mean_size": 72.7}, "RPBE against r²SCAN+rVV10": {"on_each_member's_sign": {"agree": 5, "disagree": 0}, "on_each_pair's_order": {"agree": 7, "disagree": 0, "too_close_to_tell": 3}, "mean_difference": -0.706, "mean_absolute_difference_as_percent_of_the_mean_size": 34.7, "mean_absolute_difference_in_changes_between_members_as_percent_of_their_mean_size": 58.2}}}]}